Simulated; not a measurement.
{"formula": "Y2Cu3Zn4", "space_group": "Fmmm", "property": "relaxed structure and formation energy", "method": {"name": "r²SCAN", "program": "dft", "known_error": "On alloys and other crystals with few anions or none in our tests, it missed measured formation enthalpies by 0.05 eV per atom and volumes by 1.5% on average. Its competing phases and elements may have used any of our builds. Put on one zero, their energies agreed within 0.13 meV per atom in nine of ten, but about one magnetic run in fifty ended in another state."}, "notes": ["A learned potential took the relaxation's first steps, and DFT finished it. No distortion of lower symmetry was looked for, except any that an order of spins or orbitals brings, so the crystal may be unstable against one.", "The hull is built from a list of measured and predicted phases of these elements, in the same method. Most of those were relaxed by a learned potential and then loosely by DFT, which in a few left the potential's cell as it was.", "In our tests the cohesive energies of 22 transition metals missed by 0.4 eV per atom on average, and a compound carries its elements' errors in proportion.", "The states at the Fermi level are averaged over about 0.1 eV.", "A label such as Cu1 counts that element's sites, in the structure's order.", "The formation energy is relative to hcp Y (ferromagnetic in r²SCAN, unlike the real metal; the moments lower that metal by about 40 meV per Y atom), fcc Cu and hcp Zn.", "Our list of phases has no other structure of this formula, so none was compared."], "caution": "Some of these results are doubtful; see the notes after them.", "values": {"formation_energy_eV_per_atom": -0.267, "energy_above_hull_meV_per_atom": 80, "cohesive_energy_eV_per_atom": 3.14, "band_gap_eV": 0.0, "states_at_fermi_level_per_eV_per_atom": 0.35, "unenhanced_sommerfeld_coefficient_mJ_per_K2_per_mol_of_atoms": 0.83, "density_g_per_cm3": 7.02, "volume_Å3_per_atom": 16.55, "magnetic_order": "none", "dimensions_of_bonding": 3, "is_polar": false, "nearest_neighbours_Å": {"Cu–Cu": 2.53, "Cu–Zn": 2.58, "Y–Zn": 2.97}, "neighbours": {"Y": "8 Zn (4 at 2.97, 2 at 3.01 and 2 at 3.10 Å), 6 Cu (2 at 3.07 and 4 at 3.10 Å) and 1 Y at 3.46 Å", "Cu1": "4 Cu at 2.57 Å, 4 Zn at 2.60 Å and 4 Y at 3.07 Å [icosahedron]", "Cu2": "4 Cu (2 at 2.53 and 2 at 2.57 Å), 4 Zn at 2.58 Å and 4 Y at 3.10 Å [icosahedron]", "Zn": "3 Cu (2 at 2.58 and 1 at 2.60 Å), 4 Zn (1 at 2.75, 2 at 2.93 and 1 at 3.00 Å) and 4 Y (2 at 2.97, 1 at 3.01 and 1 at 3.10 Å)"}, "lowest_mixture_of_other_formulas": [{"formula": "YCu3Zn2", "space_group": "Cmmm", "share_of_atoms": 0.667, "formation_energy_eV_per_atom": -0.295, "structure_is_by_analogy": true}, {"formula": "YZn2", "space_group": "Imma", "share_of_atoms": 0.333, "formation_energy_eV_per_atom": -0.453, "structure_is_by_analogy": true}], "energy_above_that_mixture_meV_per_atom": 80}, "structure": {"cell": {"a": 5.063, "b": 8.958, "c": 13.138}, "sites": [["Y", "8i", 0, 0, 0.3684], ["Cu", "4a", 0, 0, 0], ["Cu", "8e", 0.25, 0.25, 0], ["Zn", "16m", 0, 0.1674, 0.1617]], "relaxed_in": "r²SCAN", "before_relaxation": {"source": "a calculated one from the Alexandria database", "space_group": "Fmmm", "cell": {"a": 5.141, "b": 9.024, "c": 13.271}, "sites": [["Y", "8i", 0, 0, 0.369], ["Cu", "4a", 0, 0, 0], ["Cu", "8e", 0.25, 0.25, 0], ["Zn", "16m", 0, 0.1661, 0.1631]]}}, "notes_on_the_results": {"notes": ["In a separate calculation of its elastic constants at 0 K, a strain lowered the structure's energy, so it came out mechanically unstable. These values are for it undistorted.", "No lower state came from starting with parallel or opposed spins."]}, "run_times": {"relaxation_and_ground_state": ["The learned potential PET-MAD, first guess at the structure, which DFT may not use (9 atoms): 11 s on 4 vCPUs (AMD EPYC).", "r²SCAN single point, 7 runs (9 atoms): from 8 s (240 k-points, light settings) to 17 s (675 k-points) on 4 vCPUs (AMD EPYC), summing to 97 s.", "r²SCAN single point, 4 runs (18 atoms, 120 k-points, spin-polarised, light settings): 13 to 15 s each on 16 vCPUs (AMD EPYC), summing to 56 s.", "r²SCAN relaxation (9 atoms, 240 k-points, 6 steps): 11 s on 16 vCPUs (AMD EPYC).", "r²SCAN single point with band energies (9 atoms, 324 k-points, bands at 282 k-points): 13 s on 16 vCPUs (AMD EPYC).", "Together these used 29 vCPU-minutes."]}}